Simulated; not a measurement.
{"formula": "Ba4CaSn3O12", "space_group": "Im-3m", "property": "orbital make-up of the electronic states", "method": {"name": "r²SCAN, with Löwdin's projections of the states", "program": "our DFT code", "known_error": "In our tests on 61 crystals, our DFT code and VASP agreed within 0.05 eV on a centre and 1 point on a share nine times in ten, but another choice of orbitals often changes a share by 10 to 60% of itself, and typically moves a centre by 0.1 eV, or by 0.3 for an early metal's d and 0.7 for a metal's p."}, "notes": ["Our DFT code projects the states on free atoms' orbitals, made orthogonal by Löwdin's method, and our own script averages over energy, so counts and shares are approximate.", "A shell's centre is the mean energy of the middle 80% of its filled states, over all its element's atoms, and its marks are the means around their 10% and 90% points. Its count includes its share of the bonds, so a formally empty shell has one too.", "What a shell has below the lowest energy that is counted, as in the 2s bands of N, O and F, is left out, so its count can be short.", "Energies are from the Fermi level, and states are counted down to −12 eV, or −17 for Ba 5p and Sn 5s. A shell may have gaps between its marks, so its centre is a mean and needn't be a level. Weight in a distant band can pull a mark far out, and the centre too.", "Densities of states are of both spins, and are converged to about 5%, except beside narrow peaks and in dips. Those at the Fermi level are averaged over about 0.1 eV, so beside a steep edge they take in its tail.", "The rest of the states lies in shells that aren't named, such as most elements' outer s, or in no orbital, as between the atoms. Most metals' empty p shells aren't projected on, so their neighbours' counts and shares take in part of that weight.", "The empty d shells of Ba and Ca are projected on for the shares, and not for the counts.", "The d shells of Ba and Ca are wide enough to take in part of the neighbours' states, so their weight at the Fermi level can be too high.", "These states are calculated without spin–orbit coupling, which would split Ba 5p and Sn 5p.", "The remaining notes are on the crystal's structure and ground state.", "r²SCAN can give a metal moments that are too large, or that the real one lacks, and can choose the wrong order."], "caution": "The crystal's structure or ground state is in some doubt; see the notes after the results.", "structure": {"cell": {"a": 8.435}, "sites": [["Ba", "8c", 0.25, 0.25, 0.25], ["Ca", "2a", 0, 0, 0], ["Sn", "6b", 0, 0.5, 0.5], ["O", "12d", 0.25, 0, 0.5], ["O", "12e", 0.2654, 0, 0]], "relaxed_in": "r²SCAN", "starting_structure": "a calculated one from the Alexandria database"}, "values": {"filled_shells": {"Ba 5p": {"electrons_per_atom": 5.9, "centre_eV": -10.46, "lower_mark_eV": -10.7, "upper_mark_eV": -10.0}, "Sn 5s": {"electrons_per_atom": 0.6, "centre_eV": -6.03, "lower_mark_eV": -9.7, "upper_mark_eV": -3.8}, "Sn 5p": {"electrons_per_atom": 0.9, "centre_eV": -3.36, "lower_mark_eV": -6.0, "upper_mark_eV": -1.7}, "O 2p": {"electrons_per_atom": 5.1, "centre_eV": -1.47, "lower_mark_eV": -4.0, "upper_mark_eV": -0.4}}, "states_at_the_fermi_level_per_eV_per_atom": 0.49, "mean_states_per_eV_per_atom_in_ranges_from_the_fermi_level": {"−1.5 to 0 eV": 1.28, "−0.3 to 0 eV": 0.7, "0 to 0.3 eV": 0.34, "0 to 1.5 eV": 0.068}, "shares_at_the_fermi_level_percent": {"O 2p": 96, "Ba 5d": 2, "the rest": 2}, "states_at_the_fermi_level_per_eV_per_atom_of_its_element": {"Ba 5d": 0.043, "Ca 3d": 0.019, "Sn 5s": 0.001, "Sn 5p": 0.009, "O 2p": 0.79}}, "ground_state": {"method": "r²SCAN", "program": "our DFT code", "energy_above_hull_meV_per_atom": 83, "magnetic_order": "ferromagnetic"}, "notes_on_the_results": {"notes": ["Within 1.5 eV of the Fermi level the density of states, per eV and atom and averaged over about 0.1 eV, is highest (1.53) at −0.90 eV. It stays above half of that from −1.83 to −0.18 eV, which reaches beyond those 1.5 eV. Within 1.5 eV of the Fermi level it is lowest (0.000) at the upper end of that range.", "The remaining notes are on the crystal's structure and ground state.", "The ground state's Fermi level lies about 0.3 eV below a gap of about 3.5 eV, with 2 holes between them for every 20 atoms. The crystal's carriers and moments are those of holes in its anions' p bands. A functional without exact exchange spreads such holes too far, and so can a hybrid on the same symmetric structure. A real crystal would probably trap them, on single anions or in bonds between two, and not be a magnetic metal."]}, "run_times": {"this_property": ["Our DFT code, r²SCAN single point with density of states, 2 runs (20 atoms, 6×6×6 k-mesh, 11×11×11 k-mesh for the density of states, spin-polarised): 48 to 54 s each on 16 vCPUs (Intel Xeon).", "Of these, the runs added for the analysis of the shells (methods run: r²SCAN) used 14 vCPU-minutes.", "Of these, the runs added for the analysis of the Fermi level (methods run: r²SCAN) used 13 vCPU-minutes.", "A calculation may also rest on runs that weren't added for it."]}}